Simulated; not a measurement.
{"material": "amorphous SiO₂/largely crystalline HfO₂ with an oxide layer of 75% Al and 25% Sn", "family": "dipole layers between amorphous silica and largely crystalline hafnia", "design": {"dopant": "Sn", "codopant": "Al", "share": 75}, "added_cations_1e14_per_cm2": {"Al": 5.44, "Sn": 1.81}, "method": "Learned potentials made this structure. NEP89 quenched the two films, and PET-MAD relaxed them, and then, with every mass set to 25 u, melted the middle of the stack at 5000 K, held it at 3200 K for 4.5 ps, cooled it to 1400 K in 9 ps and then to 100 K, and relaxed it. r²SCAN at 500 eV (PAW, Γ point, dipole correction) then relaxed it for up to 12 steps, towards 0.12 eV/Å. Atoms tagged 0 stayed where the potentials put them, and those tagged 2 moved as one body. The undoped stacks' and crystalline oxides' values were calculated beforehand in the DFT code, with the same PAW files. A threshold shift is the vacuum step of a blank, which is the same stack with a layer of HfO₂, less this stack's.", "check_against_measurements": "This method missed its check: for six elements, differences between mean shifts were 0.32 V off, where 0.25 was allowed and predicting no change gives 0.44. That supports a large change's direction, and not its size. The other quantities are unchecked. Measured with Al alone, in other stacks: +40 mV for each 10¹⁴/cm² (Suarez-Segovia et al., IEEE Electron Device Letters), and +0.12 V for 0.56 nm of its oxide (Zheng et al., IEEE Transactions on Electron Devices, 2022). No measured shift was compared for Sn.", "limits": "There is no silicon channel, gate metal or fixed charge, and the layer was put at the interface by hand. The potentials have no explicit long-range electrostatics. PET-MAD's energies favour large dipoles more than r²SCAN's do, so it probably exaggerates differences between layers. The slab's free faces can set its gap. The melt's height is fixed by an assumed volume for each oxide, which the added thickness mostly repeats.", "note": "This is one small glass. Its step scatters from glass to glass by 0.6 to 1.2 V, depending on the layer, so only the mean of many is a prediction. A state's shares are as the DFT code divides it among the atoms, and another division would give other shares.", "zero_of_the_shifts": "The blank only adds HfO₂ to HfO₂, which should shift nothing, yet its vacuum step lies 0.26 ± 0.05 V from that of the stack with no layer, for an unknown cause. So the zero of these shifts is unsure by about that much, and those from the blank were mostly more negative than the measured ones. This layer's mean shift is negative from the blank and positive from the stack with no layer, so the calculation doesn't show which way it moves a threshold.", "threshold_shift_of_all_cells_V": {"mean": -0.05, "standard_error": 0.076, "cells": 117, "mean_from_the_stack_with_no_layer": 0.253}, "r2SCAN": {"vacuum_step_hafnia_less_silica_eV": -0.996, "slab_gap_eV": 1.039, "highest_filled_state_shares": {"Si": 0.0, "O": 0.95, "Hf": 0.03, "Sn": 0.01, "Al": 0.01}, "lowest_empty_state_shares": {"Si": 0.02, "O": 0.53, "Hf": 0.02, "Sn": 0.42, "Al": 0.0}, "threshold_shift_V": -0.548, "largest_force_left_eV_per_angstrom": 0.41, "dopants": {"Al": {"effective_coordination_number": 4.02, "oxygen_bond_angstrom": 1.784, "share_of_its_oxygens_on_Si": 0.14, "share_of_its_oxygens_on_Hf": 0.67}, "Sn": {"effective_coordination_number": 4.03, "oxygen_bond_angstrom": 1.985, "share_of_its_oxygens_on_Si": 0.5, "share_of_its_oxygens_on_Hf": 0.38}}, "Si_O_Si_bridges": 42, "oxygens_on_one_Si": 12, "O_O_bonds": 0}, "structure_from_the_learned_potentials": {"cell_angstrom": [10.5, 10.5, 29.0], "elements": "Si O Si Si Si O O O O Si O O Si O O O O O Si O O Si O O Si Si O Si O Si O O O O Si O O Si O Si O O O Si Si O Si Si Si O Si O O O Si O O O O O O O O Si O O O O O Si O O Hf O Hf O O O O O O Hf O O O Hf Hf O Hf O O Hf Hf Hf O O Hf O Hf O O Hf Hf Hf O Hf O O O Hf O O Hf Hf Hf O O O O O O Hf O O Hf O O O O O O O O O O Hf O O Hf Hf O O O O Sn O O Al O Al O Sn Al O O O O O O O O Al Al Al O", "tags": "000010011100010000011100110110011101101110000110110000111001101111001000221212122212212122222111211121122122221122122121122111222221111112111111111111111111111111111", "positions_angstrom": [[8.664, 9.329, 6.422], [10.185, 8.838, 6.361], [7.684, 6.596, 6.275], [7.259, 2.282, 8.701], [8.816, 8.629, 11.405], [2.057, 10.131, 6.343], [5.978, 1.662, 7.907], [1.952, 6.629, 11.67], [3.838, 8.387, 12.337], [2.771, 2.348, 9.314], [9.453, 3.037, 5.428], [3.985, 9.291, 7.818], [4.941, 5.082, 6.448], [10.41, 0.175, 9.607], [10.035, 4.465, 7.677], [1.264, 8.725, 8.406], [8.048, 9.364, 7.942], [1.68, 3.224, 8.474], [7.469, 8.053, 8.741], [4.55, 0.431, 12.73], [3.507, 7.468, 9.784], [1.142, 2.454, 11.848], [6.226, 5.941, 5.932], [8.746, 0.332, 5.811], [5.244, 4.374, 9.412], [2.809, 7.894, 11.206], [8.416, 2.32, 7.585], [9.32, 0.942, 10.577], [4.113, 3.206, 9.514], [5.539, 1.998, 6.361], [4.389, 0.881, 6.091], [1.52, 4.038, 11.987], [10.166, 8.244, 10.564], [7.949, 1.459, 9.897], [3.386, 0.126, 7.132], [2.18, 1.864, 10.742], [0.412, 5.174, 10.02], [2.026, 5.938, 6.295], [8.8, 10.286, 11.597], [4.978, 9.53, 12.028], [6.73, 3.701, 9.233], [6.88, 1.986, 5.438], [7.811, 8.13, 5.673], [4.512, 8.522, 9.119], [0.859, 4.606, 8.591], [9.654, 10.352, 14.465], [5.256, 1.536, 13.734], [1.22, 8.806, 6.785], [0.849, 5.456, 11.567], [5.265, 5.222, 10.756], [9.922, 4.499, 6.048], [8.8, 5.603, 5.653], [1.813, 5.718, 7.896], [5.887, 7.891, 8.6], [8.974, 7.35, 16.021], [4.346, 1.981, 14.996], [6.373, 9.109, 12.715], [4.932, 5.23, 8.051], [3.539, 5.602, 5.83], [1.945, 9.249, 10.834], [1.198, 1.999, 13.375], [0.9, 5.006, 5.532], [4.951, 9.561, 10.36], [0.69, 9.256, 9.817], [7.718, 8.102, 10.331], [8.783, 8.212, 12.948], [4.967, 3.49, 6.137], [1.839, 7.519, 6.042], [10.455, 7.92, 15.741], [8.409, 1.913, 6.014], [7.998, 6.759, 7.889], [3.024, 1.074, 8.376], [6.22, 5.181, 22.046], [7.332, 3.431, 21.756], [4.548, 10.408, 19.314], [10.053, 10.429, 21.558], [1.695, 9.86, 15.463], [7.662, 1.682, 23.57], [6.648, 0.82, 14.299], [4.853, 1.678, 23.522], [10.052, 3.424, 21.554], [3.556, 10.428, 23.145], [0.91, 5.173, 19.909], [2.084, 10.428, 21.753], [7.333, 10.433, 21.756], [10.025, 10.308, 19.438], [0.968, 1.678, 22.035], [3.537, 6.51, 19.156], [0.97, 8.678, 22.038], [2.412, 8.679, 23.568], [2.411, 1.681, 23.561], [8.808, 3.428, 23.143], [0.97, 5.177, 22.036], [7.399, 5.226, 18.337], [10.212, 4.084, 17.54], [3.29, 9.371, 18.219], [6.221, 8.682, 22.044], [8.721, 8.527, 19.499], [7.21, 8.845, 18.181], [8.932, 1.75, 16.554], [4.804, 10.431, 21.562], [4.382, 3.105, 19.47], [10.102, 6.999, 19.353], [8.807, 10.431, 23.145], [7.664, 5.179, 23.572], [3.574, 3.246, 16.333], [10.106, 1.679, 23.514], [4.854, 5.18, 23.521], [2.082, 6.928, 21.754], [6.218, 1.682, 22.045], [8.077, 3.07, 19.118], [7.61, 4.797, 12.807], [3.556, 6.927, 23.146], [3.554, 3.428, 23.145], [10.002, 3.55, 19.394], [10.051, 6.927, 21.554], [4.854, 8.678, 23.518], [7.842, 8.646, 15.994], [2.411, 5.178, 23.567], [4.543, 4.88, 16.172], [6.303, 6.973, 18.158], [8.81, 6.929, 23.146], [7.664, 8.685, 23.572], [8.528, 6.194, 15.049], [7.134, 1.832, 17.887], [8.247, 0.241, 18.61], [4.803, 6.929, 21.561], [10.106, 5.176, 23.511], [4.803, 3.429, 21.563], [2.083, 3.43, 21.75], [10.106, 8.674, 23.514], [7.496, 3.933, 16.798], [0.711, 8.678, 19.99], [1.131, 6.858, 17.991], [5.958, 1.656, 19.886], [2.008, 8.479, 16.969], [0.384, 10.051, 17.659], [7.332, 6.932, 21.761], [7.744, 9.684, 14.106], [0.218, 0.67, 16.01], [5.188, 2.681, 17.684], [5.783, 8.662, 19.879], [5.917, 5.125, 19.845], [1.383, 2.278, 16.013], [5.71, 4.762, 12.644], [8.803, 6.837, 17.577], [2.374, 4.434, 14.969], [5.126, 6.859, 19.587], [2.882, 3.962, 18.291], [3.577, 5.816, 15.042], [5.938, 10.413, 17.802], [0.676, 8.774, 13.915], [8.997, 5.202, 13.7], [2.925, 7.278, 15.75], [8.842, 5.4, 19.696], [5.502, 2.818, 12.789], [9.871, 3.874, 14.667], [4.446, 5.876, 13.548], [3.35, 1.491, 19.635], [0.3, 1.693, 19.828], [10.203, 5.786, 12.6], [2.209, 5.582, 18.679], [9.148, 3.51, 16.274], [1.099, 3.311, 14.575], [10.126, 2.16, 11.266]]}, "structure_after_r2SCAN": {"cell_angstrom": [10.5, 10.5, 29.0], "elements": "Si O Si Si Si O O O O Si O O Si O O O O O Si O O Si O O Si Si O Si O Si O O O O Si O O Si O Si O O O Si Si O Si Si Si O Si O O O Si O O O O O O O O Si O O O O O Si O O Hf O Hf O O O O O O Hf O O O Hf Hf O Hf O O Hf Hf Hf O O Hf O Hf O O Hf Hf Hf O Hf O O O Hf O O Hf Hf Hf O O O O O O Hf O O Hf O O O O O O O O O O Hf O O Hf Hf O O O O Sn O O Al O Al O Sn Al O O O O O O O O Al Al Al O", "tags": "000010011100010000011100110110011101101110000110110000111001101111001000221212122212212122222111211121122122221122122121122111222221111112111111111111111111111111111", "positions_angstrom": [[8.664, 9.329, 6.422], [10.185, 8.838, 6.361], [7.684, 6.596, 6.275], [7.259, 2.282, 8.701], [8.799, 8.592, 11.289], [2.057, 10.131, 6.343], [5.978, 1.662, 7.907], [2.018, 6.553, 11.742], [3.872, 8.316, 12.326], [2.784, 2.359, 9.289], [9.453, 3.037, 5.428], [3.985, 9.291, 7.818], [4.941, 5.082, 6.448], [10.415, 0.13, 9.613], [10.035, 4.465, 7.677], [1.264, 8.725, 8.406], [8.048, 9.364, 7.942], [1.68, 3.224, 8.474], [7.469, 8.053, 8.741], [4.63, 0.373, 12.603], [3.49, 7.461, 9.768], [1.063, 2.326, 11.798], [6.226, 5.941, 5.932], [8.746, 0.332, 5.811], [5.254, 4.372, 9.395], [2.837, 7.829, 11.206], [8.416, 2.32, 7.585], [9.279, 0.889, 10.527], [4.123, 3.202, 9.525], [5.539, 1.998, 6.361], [4.389, 0.881, 6.091], [1.306, 3.921, 12.167], [10.134, 8.169, 10.472], [7.901, 1.381, 9.873], [3.386, 0.126, 7.132], [2.167, 1.885, 10.715], [0.476, 5.122, 10.086], [2.026, 5.938, 6.295], [8.789, 10.208, 11.551], [4.999, 9.444, 11.978], [6.743, 3.698, 9.238], [6.88, 1.986, 5.438], [7.811, 8.13, 5.673], [4.512, 8.522, 9.119], [0.859, 4.606, 8.591], [9.56, 9.93, 14.242], [5.25, 1.422, 13.692], [1.22, 8.806, 6.785], [0.886, 5.404, 11.634], [5.281, 5.214, 10.747], [9.922, 4.499, 6.048], [8.8, 5.603, 5.653], [1.813, 5.718, 7.896], [5.887, 7.891, 8.6], [8.569, 6.832, 15.764], [4.183, 1.68, 14.843], [6.401, 8.987, 12.666], [4.932, 5.23, 8.051], [3.539, 5.602, 5.83], [1.862, 9.139, 10.938], [1.128, 1.714, 13.269], [0.9, 5.006, 5.532], [4.954, 9.541, 10.343], [0.692, 9.214, 9.809], [7.655, 8.046, 10.333], [8.825, 8.011, 12.806], [4.967, 3.49, 6.137], [1.839, 7.519, 6.042], [10.113, 7.263, 15.487], [8.409, 1.913, 6.014], [7.998, 6.759, 7.889], [3.024, 1.074, 8.376], [6.0, 4.661, 21.71], [7.111, 2.911, 21.42], [4.345, 9.976, 19.046], [9.832, 9.909, 21.222], [1.469, 9.169, 14.864], [7.442, 1.162, 23.234], [6.573, 0.673, 14.422], [4.633, 1.158, 23.186], [9.832, 2.904, 21.218], [3.335, 9.908, 22.809], [0.675, 4.69, 19.583], [1.863, 9.908, 21.417], [7.113, 9.913, 21.42], [9.888, 9.799, 19.062], [0.748, 1.158, 21.699], [3.263, 6.228, 18.719], [0.75, 8.158, 21.702], [2.191, 8.159, 23.231], [2.19, 1.161, 23.225], [8.587, 2.908, 22.807], [0.749, 4.657, 21.7], [7.095, 4.674, 17.979], [10.112, 3.611, 17.277], [3.126, 8.989, 17.868], [6.0, 8.162, 21.708], [8.525, 8.041, 19.148], [6.95, 8.38, 17.956], [9.047, 1.285, 16.106], [4.584, 9.911, 21.226], [4.219, 2.641, 19.214], [9.826, 6.458, 19.053], [8.587, 9.911, 22.809], [7.444, 4.66, 23.236], [3.511, 2.99, 16.169], [9.885, 1.159, 23.178], [4.634, 4.66, 23.184], [1.862, 6.408, 21.418], [5.997, 1.162, 21.709], [7.865, 2.542, 18.752], [7.853, 4.502, 12.28], [3.336, 6.408, 22.81], [3.333, 2.908, 22.809], [9.765, 3.041, 19.1], [9.83, 6.407, 21.218], [4.633, 8.158, 23.181], [7.614, 8.235, 15.784], [2.19, 4.658, 23.23], [4.589, 4.574, 16.033], [6.084, 6.481, 17.865], [8.589, 6.409, 22.81], [7.443, 8.165, 23.235], [8.047, 5.839, 14.652], [6.926, 1.313, 17.557], [8.134, -0.262, 18.133], [4.582, 6.409, 21.225], [9.885, 4.657, 23.175], [4.582, 2.909, 21.226], [1.862, 2.91, 21.413], [9.885, 8.154, 23.178], [7.409, 3.394, 16.413], [0.507, 8.16, 19.599], [0.867, 6.355, 17.662], [5.769, 1.137, 19.535], [1.874, 7.944, 16.815], [0.374, 9.641, 17.234], [7.112, 6.412, 21.425], [7.571, 9.54, 14.137], [0.287, 0.358, 15.672], [5.082, 2.305, 17.419], [5.556, 8.181, 19.551], [5.585, 4.598, 19.481], [1.426, 1.984, 15.795], [5.93, 4.648, 12.539], [8.518, 6.231, 17.252], [2.414, 4.201, 14.768], [4.867, 6.374, 19.254], [2.773, 3.596, 18.079], [3.682, 5.531, 14.884], [5.739, 9.965, 17.504], [0.111, 8.174, 13.825], [8.994, 4.933, 13.493], [2.845, 6.908, 15.527], [8.539, 4.866, 19.35], [5.661, 2.729, 12.86], [9.866, 3.664, 14.462], [4.682, 5.736, 13.484], [3.146, 1.04, 19.295], [0.075, 1.177, 19.466], [10.332, 5.925, 12.761], [1.981, 5.158, 18.405], [9.087, 3.061, 15.995], [1.111, 3.11, 14.404], [10.056, 2.127, 11.199]]}, "run_times": ["melt and quench of 2 cells with the learned potential PET-MAD, 64 runs (165 atoms): 2,051 to 6,573 s each on 4 vCPUs (AMD EPYC, Intel Xeon).", "r²SCAN relaxation, 127 runs (165 atoms): 98 to 1,062 s each on 16 vCPUs (AMD EPYC, Intel Xeon).", "HSE06 single point, 3 runs (165 atoms): 389 to 684 s each on 16 vCPUs (AMD EPYC)."]}